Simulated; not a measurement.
{"property": "capture of carriers at a defect's level", "host": "Hf₀.₅Zr₀.₅O₂ in hafnia's polar orthorhombic form, with Hf and Zr in alternate (001) planes", "formula": "HfZrO4", "space_group": "Pc", "defect": "Sc on a site of Hf next to Sc on a site of Hf", "symbol": "Sc_Hf–Sc_Hf", "level": "(0/-1)", "series": ["Capture at the levels of Sc_Hf–Sc_Hf in Hf₀.₅Zr₀.₅O₂ in hafnia's polar orthorhombic form, with Hf and Zr in alternate (001) planes", "Capture at the (0/-1) level of Sc_Hf in Hf₀.₅Zr₀.₅O₂ in hafnia's polar orthorhombic form, with Hf and Zr in alternate (001) planes, alone and with a neighbouring defect"], "method": "Every value is calculated by DFT, and not measured, in our plane-wave PAW DFT code. Each is under its method's name: the screened hybrid HSE06; DD-r²SCAN, which is r²SCAN with a share of 1/ε∞ = 0.205 of unscreened exact exchange; the middle-range hybrid HISS; or plain r²SCAN, whose gap is too narrow. The cell has 144 sites, on r²SCAN's lattice, with one mean-value k-point and smooth cutoffs centred on 510 eV (HSE06 and HISS) and 540 eV (DD-r²SCAN and r²SCAN). Each charge's start came from a search of many sites, shapes and spins in r²SCAN and HSE06, on an earlier build. HSE06 relaxed those starts. To find two states that a downhill path joins, one charge's structure is then given the other charge and relaxed. Each method relaxed both states at those spins, and followed each along the line through the minima, with closed shells kept unpolarised. Lower electronic states were searched for at both minima's structures, and not at the other points. The points take a looser SCF tolerance than the default, which moved a test's energy by under 0.2 meV. Where the carrier leaves its orbital on the defect, the difference of the two curves is extended as a straight line. Levels have Kumagai and Oba's correction (Phys. Rev. B 89, 195205), and count from that method's own band edges. The ions beyond the cell are added, as a second vibration that a point charge displaces, to the relaxation energies, Huang–Rhys factors, light, barriers and cross-sections. Cross-sections follow Alkauskas, Yan and Van de Walle (Phys. Rev. B 90, 075202), on each method's anharmonic curves. All take HSE06's electron–phonon coupling with the bands within 26 meV of the edge, uncorrected for the cell's charge, and a point charge's Sommerfeld factor at HSE06's harmonic mean mass. That analysis is by our own code. There is no spin–orbit coupling, dispersion term, vibrational entropy or narrowing of the gap by vibrations.", "lab_check": {"result": "This kind missed most of the marks that were set before it was compared with measurements. Only its levels passed. The figures are HSE06's, mostly for Si, Ge and GaN, and no gate oxide or silicon nitride was checked.", "levels": "Passed in HSE06 and DD-r²SCAN, and missed in the other two. 55 of 57 were found, and missed by 0.13 eV on average (10% of the gap), and by up to 0.67. DD-r²SCAN's missed by 0.13, HISS's by 0.18 and r²SCAN's by 0.28. Differences within a host missed by 0.14 eV, which is 90% of their mean size, though those over 0.2 eV had the right sign in 93% of pairs. The only three in oxides (Ga₂O₃ and ZnO) were all about 0.4 eV too shallow (34 to 71% of their depth). HSE06's gaps of GaN and AlN are 8% too narrow, and the other hybrids' 5 to 16% too wide. Oxides' gaps may be further off.", "relaxation_energies": "Missed. 20 were too large by 0.17 eV on average (53% of the measured mean), as an offset and not a factor, and the other hybrids' were larger still. In GaN about 0.07 eV of that comes from how the measured ones are defined. Changes within a host were good to 28%, and those over 0.1 eV had the right sign in 96% of pairs. Ten phonon energies were 37% too low, largely as they leave out the ions beyond the cell.", "light": "Missed. All 16 energies were too low, by 0.45 eV on average (17%; DD-r²SCAN's missed by 12% and HISS's by 11%) and by up to 1.3 in ZnO, though changes over 0.2 eV within a host all had the right sign. Ten widths in GaN were within 11% on average, but their order was unreliable.", "cross_sections": "Missed badly. 30 of 44 got a value. The 16 that release under three times their relaxation energy were off by a median factor of 10, and by up to 10⁵. The other 14 were off by a median factor of about 6,000, and by up to 10¹⁰ or more, nearly all too low, as were all 7 at attractive centres.", "barriers": "Missed. The cross-sections' own had a value for only 11, which missed by 0.02 eV on average, or as much as their size. Of the 16 classical barriers on the curves, 8 were under 0.1 eV, and the rest were 0.12 to 2.3 eV. So a high barrier or a small cross-section here doesn't show that the real capture is slow."}, "known_error": "A random sample, of 69 levels of 25 defects, was repeated in HSE06 in a cell about twice as large, at one k-point. In gaps over 2 eV the levels moved by 0.3% of the gap on average, the relaxation energies by 1.5% of their mean and the barriers by 5% of theirs. In narrower gaps those were 1.3%, 7% and 27%, the last mostly in a few cases. Cross-sections typically moved under twofold, but at worst by over 10⁵ (in Ge). By the later, fuller set of those repeats, about one in nine distances between the minima, and one in seven Huang–Rhys factors, moved by 10% or more. Searching 26 crossings in all coordinates changed their barriers by about 20% of their mean, and lowered 5 by over 0.1 eV. In a small cell, VASP's HSE06 repeated 172 sums of the two relaxation energies to 0.3% of their mean in the wider gaps, and to 0.5% in the narrower. In one more it ended in another electronic state, and was 55% higher. A barrier that rests on an extended curve is rough. Searching 61 defects again, with three times the random moves, found a lower state at 7 of their 183 stable charges (4%).", "definitions": "Q is the mass-weighted distance along the straight line from the higher charge's minimum (x = 0) to the lower's (x = 1). A charge's relaxation energy is its energy at the other's structure above its own minimum. Its phonon energy is from the cell's curvature along Q about that minimum, and its Huang–Rhys factor counts the phonons in its relaxation. A barrier on the curves is the least classical energy at which the two states meet, with the carrier at its band's edge. Tunnelling or a crossing off the line can make a real activation energy far lower, and a repulsive centre's field adds to it. Marcus's is (released − λ)²/4λ, for the mean relaxation energy λ, where the two are within twofold. A capture is inverted if it releases more than the final charge's relaxation energy. Light's energies are vertical ones, between the level and that band's edge. They're given where they lie in the gap and both charges keep the carrier on the defect, and don't show that it glows. A width is at half height, for a Gaussian. It takes one vibration along the line for all those in the cell, and so is narrower than they would give wherever soft and stiff ones both take part. A cross-section is for direct capture by many phonons alone, into one final structure, and is the coefficient over √(3kT/m), with the density-of-states mass. It leaves out capture through excited or hydrogen-like states, other vibrations, Auger capture and light, so a real one can be far larger. The carrier is taken to be in its band, though many oxides trap holes by themselves. A host's atom between the sites, with an empty site beside it, has sometimes just swung aside by about 1 Å, with its bonds whole. A small v is a vacancy.", "notes_with_values_in_HSE06_unless_they_name_another_method": ["In this host HSE06 traps a hole with no defect, about 0.35 eV from its band's edge. So a defect binds one only by as much as its level is deeper than that.", "Some of these results are doubtful; see the notes after them."], "band_gap_eV": {"HSE06": 5.62, "DD-r²SCAN": 6.33, "HISS": 6.49, "r²SCAN": 4.47}, "level_above_valence_band_eV": {"HSE06": 1.65, "DD-r²SCAN": 1.75, "HISS": 2.12, "r²SCAN": 0.6}, "distance_between_the_minima_u½Å": {"HSE06": 5.91, "DD-r²SCAN": 5.93, "HISS": 6.09, "r²SCAN": 5.54}, "longest_move_of_an_atom_Å": {"HSE06": 0.88, "DD-r²SCAN": 0.87, "HISS": 0.91, "r²SCAN": 0.83}, "part_of_each_relaxation_energy_from_ions_beyond_the_cell_eV": 0.29, "states": [{"charge": 0, "net_spin_μB": 0, "structure_in_HSE06": "One Sc lies on a 7-fold site of Hf, with 7 O at 2.10 to 2.40 Å. One Sc lies on a 7-fold site of Hf, with 7 O at 2.01 to 2.27 Å. Those two atoms are 4.05 Å apart. Of the host's other atoms, these have drawn together: O–O from 2.72 to 1.45 Å. Of the host's other atoms, these have drawn apart: O–Hf from 2.14 to 3.21 Å.", "relaxation_is_a_rough_one_from_an_extended_curve_in": "HSE06 and DD-r²SCAN", "relaxation_energy_eV": {"HSE06": 2.79, "DD-r²SCAN": 2.85, "HISS": 3.63, "r²SCAN": 1.32}, "phonon_energy_meV": {"HSE06": 73, "DD-r²SCAN": 73, "HISS": 80, "r²SCAN": 67}, "Huang_Rhys_factor": {"HSE06": 38.0, "DD-r²SCAN": 39.0, "HISS": 45.0, "r²SCAN": 19.0}}, {"charge": -1, "net_spin_μB": 1, "structure_in_HSE06": "One Sc lies on a 7-fold site of Hf, with 7 O at 2.10 to 2.31 Å. One Sc lies on a 7-fold site of Hf, with 7 O at 2.05 to 2.30 Å. Those two atoms are 3.96 Å apart.", "relaxation_is_a_rough_one_from_an_extended_curve_in": "HSE06, HISS and r²SCAN", "relaxation_energy_eV": {"HSE06": 4.35, "DD-r²SCAN": 4.39, "HISS": 4.94, "r²SCAN": 4.04}, "phonon_energy_meV": {"HSE06": 36, "DD-r²SCAN": 37, "HISS": 39, "r²SCAN": 34}, "Huang_Rhys_factor": {"HSE06": 120.0, "DD-r²SCAN": 110.0, "HISS": 120.0, "r²SCAN": 120.0}}], "electron_capture": {"reaction": "Sc_Hf–Sc_Hf(0) + e⁻ → Sc_Hf–Sc_Hf(-1)", "centre": "neutral", "energy_released_eV": {"HSE06": 3.97, "DD-r²SCAN": 4.58, "HISS": 4.38, "r²SCAN": 3.87}, "barrier_rests_on_an_extended_curve_in": "HSE06, DD-r²SCAN, HISS and r²SCAN", "barrier_on_the_curves_eV": {"HSE06": 0.01, "DD-r²SCAN": 0.0, "HISS": 0.03, "r²SCAN": 0.0}, "Marcus's_barrier_eV": {"HSE06": 0.01, "DD-r²SCAN": 0.06, "HISS": 0.0}, "emitted_light_eV": {"DD-r²SCAN": 0.19}, "no_cross_section": "No usable electron–phonon coupling was obtained."}, "hole_capture": {"reaction": "Sc_Hf–Sc_Hf(-1) + h⁺ → Sc_Hf–Sc_Hf(0)", "centre": "attractive", "energy_released_eV": {"HSE06": 1.65, "DD-r²SCAN": 1.75, "HISS": 2.12, "r²SCAN": 0.6}, "Marcus's_barrier_eV": {"HSE06": 0.26, "DD-r²SCAN": 0.24, "HISS": 0.27}, "absorbed_light_that_frees_the_carrier_eV": {"DD-r²SCAN": 6.14}, "no_cross_section": "No usable electron–phonon coupling was obtained."}, "agreement_between_methods": {"the_level_lies": {"in the gap's lower half": "HSE06, DD-r²SCAN, HISS and r²SCAN"}, "the_lower_barrier_on_the_curves_is": {"the electron's": "HSE06, DD-r²SCAN, HISS and r²SCAN"}, "the_electron's_capture_is": {"not inverted": "HSE06, HISS and r²SCAN", "inverted": "DD-r²SCAN"}, "the_hole's_capture_is": {"not inverted": "HSE06, DD-r²SCAN, HISS and r²SCAN"}, "range_of_λ_among_the_hybrids_as_percent_of_its_mean": 19}, "atoms_in_HSE06": {"orbital_that_takes_the_carrier": "By Löwdin's projections at x = 0.5 and one k-point, which can make like atoms differ, it has 45% on O11 (mostly p) and 35% on O2 (mostly p), and 3% on the half of the atoms that is furthest from the defect.", "bonds_and_near_distances_that_change_most_Å_from_0_to_-1": ["O11–O2 1.454 → 2.626", "O2–Hf1 3.207 → 2.165", "Zr2–O11 2.912 → 3.140", "Zr2–O13 2.147 → 2.291", "O3–Sc2 2.084 → 2.219", "Hf1–O15 2.004 → 2.131"], "columns": "atom | place at x = 0, in Å from the defect's middle | move to x = 1, in Å | moments at x = 0 and 1, in μB | Bader charges likewise", "nearest_atoms": ["Sc1 | 1.34 -1.51 -0.05 | 0.01 -0.02 0.01 | 0.00 0.00 | 2.18 2.18", "Sc2 | -1.34 1.51 0.05 | -0.05 -0.19 -0.10 | 0.00 0.00 | 2.15 2.18", "O1 | -2.75 2.36 1.22 | -0.01 -0.06 -0.04 | 0.00 0.00 | -1.37 -1.38", "O2 | -1.33 -0.24 -0.97 | -0.85 -0.15 0.12 | 0.00 0.07 | -0.74 -1.35", "O3 | -0.07 2.70 1.19 | -0.03 -0.05 -0.03 | 0.00 0.00 | -1.38 -1.38", "O4 | -0.12 -2.42 1.15 | 0.02 -0.02 0.02 | 0.00 0.00 | -1.38 -1.38", "O5 | 2.93 -0.35 -0.87 | 0.07 -0.04 0.01 | 0.00 0.04 | -1.38 -1.36", "O6 | 2.38 -2.82 -1.38 | 0.01 -0.01 0.00 | 0.00 0.00 | -1.39 -1.39", "O7 | -0.24 2.65 -1.38 | -0.03 -0.01 -0.01 | 0.00 0.00 | -1.40 -1.39", "O8 | 2.54 -2.80 1.17 | 0.02 0.00 0.01 | 0.00 0.00 | -1.38 -1.38", "O9 | 1.84 -0.40 1.72 | 0.00 -0.01 0.01 | 0.00 0.01 | -1.36 -1.36", "O10 | -0.81 0.32 1.79 | -0.01 -0.04 -0.02 | 0.00 0.00 | -1.35 -1.36", "O11 | 0.09 0.06 -0.91 | 0.28 0.13 0.05 | 0.00 0.78 | -0.76 -0.86", "O12 | -2.94 2.29 -1.36 | -0.03 0.03 -0.03 | 0.00 0.00 | -1.39 -1.38", "Zr1 | 0.95 1.32 -2.71 | 0.01 0.00 -0.01 | 0.00 0.00 | 2.74 2.73", "Zr2 | -1.56 -1.46 -2.77 | -0.11 0.05 0.14 | 0.00 0.00 | 2.73 2.73", "Hf1 | -4.12 -1.49 -0.01 | 0.18 0.09 -0.09 | 0.00 0.00 | 2.75 2.77", "O13 | -0.06 -2.43 -3.96 | -0.01 0.02 0.03 | 0.00 0.00 | -1.38 -1.39", "O14 | -2.94 -2.52 -1.37 | 0.01 -0.25 0.00 | 0.00 0.00 | -1.40 -1.39", "O15 | -5.39 -2.45 1.21 | 0.05 0.04 -0.05 | 0.00 0.00 | -1.37 -1.39"]}, "curves_in_HSE06": {"columns": "x | Q in u½Å | the cell's energy in eV above its own minimum, of Sc_Hf–Sc_Hf(0) | of Sc_Hf–Sc_Hf(-1). Brackets mark a point that the curve leaves out, as one charge's electrons are changing their state there or before it, and a dash one that wasn't obtained.", "points": ["-0.27 | -1.61 | 2.665 | –", "-0.22 | -1.28 | 1.452 | –", "-0.15 | -0.91 | 0.632 | –", "-0.10 | -0.62 | 0.259 | (4.230)", "0.00 | 0.00 | 0.000 | (3.811)", "0.12 | 0.74 | 0.227 | 2.731", "0.25 | 1.48 | 0.711 | 1.731", "0.38 | 2.22 | 1.255 | 1.075", "0.50 | 2.95 | 1.741 | 0.666", "0.62 | 3.69 | 2.101 | 0.398", "0.75 | 4.43 | 2.316 | 0.205", "0.88 | 5.17 | 2.404 | 0.062", "1.00 | 5.91 | (2.452) | 0.000", "1.20 | 7.08 | (2.749) | 0.269", "1.28 | 7.59 | (3.100) | 0.640", "1.39 | 8.21 | (3.881) | 1.459", "1.48 | 8.77 | (5.054) | 2.672"]}, "host_crystal": {"primitive_cell_Å": ["0.0000 5.0511 0.0000", "-0.0077 0.0000 5.0781", "5.2654 0.0000 -0.0080"], "supercell_matrix": [[-2, 1, -1], [1, -2, -1], [-1, -2, 1]], "nearest_image_Å": 12.5, "means_over_directions_in_r²SCAN": {"optical_permittivity": 4.88, "static_permittivity": 23.6, "mean_longitudinal_optical_phonon_meV": 83}, "masses_of_one_band_and_valley_in_HSE06": {"electron": {"density_of_states": 1.8, "harmonic_mean": 1.8}, "hole": {"density_of_states": 2.5, "harmonic_mean": 1.7}}}, "notes_on_the_results": {"notes_with_values_in_HSE06_unless_they_name_another_method": ["At the other charge's structure Sc_Hf–Sc_Hf(0) has a lower electronic state than the one whose values are given: by 1.34 eV in HISS (net spin 2 μB) and 0.38 eV in r²SCAN (net spin 2 μB).", "Sc_Hf–Sc_Hf(-1) is never the lowest charge (a negative U), by at least 0.31 eV: 0 and -2 are equal at 1.34 eV from the valence band's edge.", "In HSE06, DD-r²SCAN and HISS an atom moves by over 0.6 Å, so one straight vibration describes the change only roughly.", "In DD-r²SCAN the carrier changes its orbital on the defect between the minima. The curves keep to one orbital, so barriers beyond that change are less sure.", "In r²SCAN the relaxation energy of Sc_Hf–Sc_Hf(0) is from a calculated point that the curves leave out, where the carrier has partly spread. The extended curve passes above it, at 2.17 eV, since the spreading lowers that point and the extension can overshoot.", "In r²SCAN a curve has a hump between the minima, so the straight line is a poor path, and its barriers, phonon energies and cross-sections may be far off."]}, "run_times": ["HSE06 relaxation and search for lower electronic states in our DFT code, 3 runs (144 atoms): 30 to 46 s each on one H100.", "HSE06 in our DFT code: both charges' relaxations, the points of both curves, and the searches for lower electronic states (144 atoms): 353 s on one H100.", "HSE06 relaxation of the perfect supercell, and band edges in the primitive cell, in our DFT code (144 atoms): 24 s on one H200.", "HSE06 electron–phonon couplings with the band edges in our DFT code (144 atoms): 63 s on one H100.", "DD-r²SCAN in our DFT code: both charges' relaxations, the points of both curves, and the searches for lower electronic states (144 atoms): 339 s on one H100.", "DD-r²SCAN relaxation of the perfect supercell, and band edges in the primitive cell, in our DFT code (144 atoms): 24 s on one H200.", "HISS in our DFT code: both charges' relaxations, the points of both curves, and the searches for lower electronic states (144 atoms): 436 s on one H100.", "HISS relaxation of the perfect supercell, and band edges in the primitive cell, in our DFT code (144 atoms): 34 s on one H200.", "r²SCAN in our DFT code: both charges' relaxations, the points of both curves, and the searches for lower electronic states (144 atoms): 1,002 s on 32 vCPUs (Intel Xeon 6975P-C).", "r²SCAN relaxation of the perfect supercell, and band edges in the primitive cell, in our DFT code (144 atoms): 17 s on 32 vCPUs (AMD EPYC)."]}